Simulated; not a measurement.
{"formula": "Fe2NiIr", "space_group": "Cmmm", "property": "electric field gradients and quadrupole couplings", "method": {"name": "r²SCAN", "program": "our DFT code", "known_error": "These runs use our DFT code's usual PAW data, as the ground state did."}, "notes": ["The gradients are for atoms at rest. Vzz is the tensor's principal value of largest size. A coupling is the size of eQVzz/h, for the isotope's tabulated quadrupole moment Q (Stone, IAEA, INDC(NDS)-0833, 2021).", "Spin–orbit coupling is left out, which can move the gradients at and beside Ir. In our tests it moved some heavy elements' by next to nothing, and Bi's in Bi₂Se₃ by over half.", "The gradients are those of the magnetic state, whose order, uneven filling of the orbitals or slight distortion can give a site a gradient or an asymmetry that the structure's symmetry forbids. Where it makes a site's atoms differ, the largest is given. An NQR line leaves out the hyperfine field of that order, which would split it.", "The remaining notes are on the crystal's structure and ground state.", "r²SCAN puts the magnetic metals Cr, Fe and Co too low in energy beside many of their compounds, so one that has been made can seem unstable, most of all where that element is among its competing phases.", "r²SCAN can give a metal moments that are too large, or that the real one lacks, and can choose the wrong order."], "caution": "Some of these results are doubtful; see the notes after them.", "structure": {"cell": {"a": 5.323, "b": 6.797, "c": 2.75}, "sites": [["Fe", "4e", 0.25, 0.25, 0], ["Ni", "2c", 0.5, 0, 0.5], ["Ir", "2d", 0, 0, 0.5]], "relaxed_in": "r²SCAN", "starting_structure": "a calculated one from the Alexandria database"}, "values": {"sites": {"Fe": {"Vzz_1e21_V_per_m2": -4.98, "asymmetry": 0.05}, "Ni": {"Vzz_1e21_V_per_m2": -3.66, "asymmetry": 0.7, "isotope": "61Ni", "quadrupole_coupling_size_MHz": 14.3, "highest_NQR_line_MHz": 7.72}, "Ir": {"Vzz_1e21_V_per_m2": -10.9, "asymmetry": 0.66, "Vzz_axis": "along c (towards a neighbouring Ir)", "isotope": "191Ir", "quadrupole_coupling_size_MHz": 215, "highest_NQR_line_MHz": 115}}}, "ground_state": {"method": "r²SCAN", "program": "our DFT code", "energy_above_hull_meV_per_atom": 68, "magnetic_order": "antiferromagnetic"}, "notes_on_the_results": {"notes": ["By Löwdin's projections in our DFT code, Ir's d orbitals hold 8.12 electrons, and dxy + dx²−y² − (dxz + dyz)/2 − dz² is +0.06, with z along the axis of Vzz. These counts move charge from anions to cations, so they compare only between sites with like neighbours, and to about 0.03 electron. A positive imbalance makes Vzz more positive, but uneven p orbitals, which aren't counted, often outweigh it.", "The gradient at Ir is less sure than the known error says.", "The gradient at Ni is less sure than the known error says. In our repeats of gradients over 0.3 × 10²¹ V/m² that passed our other checks, our DFT code's and VASP's sizes differed by over a quarter at 17 of 48 sites of Ni, against 4% of the sites of most other elements.", "At Fe and Ni, a coarser mesh of k-points may change the gradient by up to a quarter, or by 0.04 × 10²¹ V/m² where it is small."]}, "run_times": {"this_property": ["Our DFT code, r²SCAN single point with electric field gradients (8 atoms, 3,840 k-points, spin-polarised): 60 s on 16 vCPUs (Intel Xeon).", "Our DFT code, r²SCAN single point with electric field gradients on a coarser k-mesh as a check (8 atoms, 1,944 k-points, spin-polarised): 2.6 min on 4 vCPUs (Intel Xeon).", "Our DFT code, r²SCAN single point (8 atoms, 2,028 k-points, spin-polarised): 68 s on 16 vCPUs (AMD EPYC).", "Together these used 45 vCPU-minutes."]}}